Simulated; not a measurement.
{"formula": "Ag2InBS4", "space_group": "I-4", "property": "point defect", "of": {"defect": "Ag vacancy", "site": ["Ag", "2c", 0, 0.5, 0.25]}, "method": {"name": "HSE06 supercell at one k-point, with the atoms held where r²SCAN left them after a search in PBEsol, and corrected for its size", "program": "VASP 6.6.1, with our DFT code for the band gap and the permittivities, and pydefect 0.10.1 for the correction"}, "notes": ["A shallow level's depth isn't the hybrid's own, since the model takes its mass and permittivity from the study in r²SCAN.", "The remaining notes are on the crystal's structure and ground state.", "r²SCAN puts Cu's and Ag's filled d levels too high, so such a compound's gap is typically 0.6 to 1.1 eV too narrow, and can close."], "caution": "Some of these results are doubtful; see the notes after them.", "structure": {"cell": {"a": 5.657, "c": 10.108}, "sites": [["Ag", "2a", 0, 0, 0], ["Ag", "2c", 0, 0.5, 0.25], ["In", "2b", 0, 0, 0.5], ["B", "2d", 0, 0.5, 0.75], ["S", "8g", 0.1993, 0.2954, 0.6437]], "relaxed_in": "r²SCAN", "starting_structure": "a calculated one, made by putting other elements into a structure from the Materials Project or the Crystallography Open Database and relaxing it with the learned potential PET-OMat"}, "values": {"host_band_gap_eV": 2.15, "stable_charges": [0, -1], "transition_levels": [{"charges": "0/-1", "above_valence_band_eV": 0.11, "below_conduction_band_eV": 2.04, "kind": "shallow acceptor"}]}, "ground_state": {"method": "r²SCAN", "program": "our DFT code", "energy_above_hull_meV_per_atom": 23, "magnetic_order": "none"}, "notes_on_the_results": {"notes": ["Charges from +1 to −1 were calculated, in a supercell of 48 atoms whose images lie 10.3 Å apart. There, at one mean-value k-point, away from Γ, VASP relaxed seven defect structures with PBEsol, and then, with r²SCAN, the best at each charge that the defect held. A relaxation stops, often at its first step in the second functional, once it is predicted to gain under 4 meV more in the first or 8 meV in the second, and that gain is counted. One that runs out of steps may have up to 50 meV left. The size correction (after Kumagai and Oba) uses a static permittivity of 9.6 to 10.1 by axis. Of two sites it is on the one that is lowest at a charge of −1, by 0.24 eV in PBEsol. Its other charges were started only there, and on another site its levels may differ.", "VASP then ran HSE06 on two of the defect's structures and on the perfect cell, with the atoms held. Those are the states that were stable in r²SCAN or might become so, and the hybrid hasn't tested any other charge. The valence-band top is the perfect cell's highest level, moved by r²SCAN's step from its k-point to the true top, and the gap of 2.1 eV is HSE06's by our DFT code.", "As the Fermi level rises through the gap, the defect's charge goes from 0 to −1. (0/−1) is shallow: no deeper state of its hole was found, and a hydrogen-like model with a calculated band mass of 0.81 free-electron masses binds it by roughly 0.11 eV. No positive state was found to be stable in the gap.", "Counting from the valence-band top, the study from r²SCAN's energies, in the same gap, has (0/−1) shallow, about 0.11 eV from the valence-band top by a hydrogen-like model.", "At a charge of −1, its 4 nearest S (at first 2.62 Å away) move about 0.1 Å inwards.", "In HSE06 some of the charge is in a band at a charge of 0, so that state is left out.", "These further numbers aren't settled. A state at a charge of 0 isn't counted, since some of the charge is in a band. If it is counted, then by HSE06's own states, at 0 and −1, (0/−1) lies 0.23 eV above the valence-band top. The energy of so spread a hole depends on the cell. At its one k-point, the perfect crystal's highest filled level lies 0.03 eV below the valence-band top, and the hole gains up to 0.13 eV by exchange with itself."], "on_the_method": {"known_error": "This sort of defect wasn't checked systematically, but donors' levels deeper than 0.1 eV were 0.3 eV from measured ones on average, and anion vacancies' 0.5 eV."}}, "run_times": {"this_property": ["Our DFT code, r²SCAN single point (8 atoms, 4×4×4 k-mesh): 4 s on 4 vCPUs (AMD EPYC 9R45).", "Our DFT code, HSE06 single point with band energies (8 atoms, 5×5×5 k-mesh, bands at 2 k-points): 61 s on 16 vCPUs (AMD EPYC).", "Our DFT code, r²SCAN single point with band energies (8 atoms, 5×5×5 k-mesh, bands at 4 k-points): 8 s on 4 vCPUs (AMD EPYC).", "Our DFT code, r²SCAN DFPT Γ-point phonons, permittivity and Born charges with their ground state (8 atoms, 5×5×5 k-mesh, further k-points of its own for the field's response): 37 s on 16 vCPUs (AMD EPYC).", "pydefect, finite-size charge corrections, 7 runs: 2 to 3 s each on 4 vCPUs, summing to 16 s.", "Its runs, timed or not, include those on the perfect crystal, and the semilocal search for the defect's structures."]}}